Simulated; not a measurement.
{"material": "rutile TiO₂ with 2 Sc for Ti and 1 O vacancy in 24 formula units, in the lowest arrangement found, stress-free", "wanted": "its energy against competing phases", "series": ["rutile TiO₂ with 2 M for Ti and 1 O vacancy in 24 formula units, in the lowest arrangement found, stress-free: M changes", "rutile TiO₂ with n times 2 Sc for Ti and 1 O vacancy, in the lowest arrangement found, stress-free: the share changes"], "method": "Plane-wave PAW DFT in VASP 6.6.1 (a patched build, r10), at 0 K and without spin, in a neutral periodic cell, Ti₂₂Sc₂O₄₇. It has a cutoff of 600 eV, mostly the GW potentials, a correction for Pulay stress, and 4 k-points, moved a quarter of a step off Γ. The learned potential PET-MAD relaxed all 100 distinct arrangements of the added and missing atoms. It then searched for distortions from 222 shaken starts, and PBEsol relaxed its lowest 8 minima and went on from the lowest. The arrangements had two searches, of which the second and longer favoured symmetric ones, and replaced the first only if PBEsol put it 3 meV per formula unit lower. As the cell repeats, its added Sc atoms form endless rows of sites under 4.7 Å apart. Each functional relaxed the atoms and the lattice itself, and went on downhill wherever a vibration at Γ was unstable, alone or with a strain, whose stiffness was taken from the learned potential. So only distortions with this cell's period were tried. Each other phase has its own search and relaxations, in a cell and on a k-mesh of its own. HSE06's energies are for the r²SCAN+rVV10 structures, as PBEsol's on a fine k-mesh plus the hybrid's change from it on a coarse one.", "definitions": "A formula unit is that of the undoped host, TiO₂, with its share of any added or missing atoms. Energies have no zero-point or thermal part, and no surfaces. A cell's framework is the bonds of the cations on Ti's sites, up to 1.3 times each one's mean length. The cell counts as its phase while it keeps most of the ideal framework's bonds, gains few others, and keeps roughly its shape, so it may be tilted, distorted, or rebuilt around a dopant. Coordinations are Hoppe's effective ones.", "known_errors": ["Against measurements, where the first method is judged by marks that were set beforehand.", "The enthalpy from undoped rutile to anatase, brookite and α-PbO₂-type TiO₂, in r²SCAN+rVV10, PBEsol, the LDA and HSE06: 3 changes are off by 169%, 287%, 240% and 305% of their mean size (mark 50%); the sign is right in 0, 0, 0 and 0 of 3 (mark 100%). That misses.", "Every method here puts undoped anatase, brookite and α-PbO₂-type TiO₂ below rutile, though all three are measured to lie above it.", "In four cases, finer k-meshes moved these energies by up to 1.5 meV per formula unit (6% of that difference), and HSE06's by up to 4 meV (1% of that one).", "A doped cell is one arrangement, and not an average over them. So the arrangement, and the cell's shape, can decide the sign of a change, and of a trend with the share.", "The learned potential slightly favours polar forms. Of the first 135 cells that were searched again from another seed, two ended lower, by 1 and 4 meV per formula unit. "], "the anatase phase's energy over the rutile one's, in meV per formula unit": {"r²SCAN+rVV10": -11.5, "PBEsol": -67.5, "LDA": -41.2, "HSE06": -96.1, "methods_agree_on_the_sign": "yes"}, "changes": {"from": "rutile TiO₂, stress-free", "the anatase phase's energy over the rutile one's, in meV per formula unit": {"r²SCAN+rVV10": -7.2, "PBEsol": -4.7, "LDA": -6.6, "HSE06": -4.8, "methods_agree_on_the_sign": "yes"}}, "each_phase_in_r²SCAN+rVV10": {"rutile": {"space_group": "P1", "a_b_c_A": [4.601, 4.602, 2.984], "volume_per_formula_unit_A3": 31.58, "mean_bond_A_and_coordination": {"Ti": [1.942, 5.7], "Sc": [2.085, 6.0]}, "framework's_bonds": {"ideal": 141, "lost": 0, "new": 0}, "largest_shift_from_an_ideal_site_A": 0.35, "HSE06_gap_eV": 3.63}, "anatase": {"space_group": "Pmm2", "a_b_c_A": [3.786, 3.782, 9.659], "volume_per_formula_unit_A3": 34.57, "mean_bond_A_and_coordination": {"Ti": [1.937, 5.8], "Sc": [2.07, 5.6]}, "framework's_bonds": {"ideal": 141, "lost": 0, "new": 0}, "largest_shift_from_an_ideal_site_A": 0.44, "HSE06_gap_eV": 3.76}}, "run_times": ["a search with the learned potential PET-MAD, 2 runs (71 atoms): 828 to 839 s each on 16 vCPUs (AMD EPYC).", "a search with the learned potential PET-MAD, 2 runs (71 atoms): 885 to 1,087 s each on 32 vCPUs (AMD EPYC).", "PBEsol relaxation in VASP, 37 runs (71 atoms): 555 to 1,438 s each on 32 vCPUs (AMD EPYC, Intel Xeon).", "PBEsol forces on displaced atoms in VASP, 56 runs (71 atoms): 1,841 to 4,564 s each on 32 vCPUs (AMD EPYC, Intel Xeon).", "r²SCAN+rVV10 relaxation in VASP, 3 runs (71 atoms): 1,998 to 3,519 s each on 32 vCPUs (AMD EPYC, Intel Xeon).", "PBEsol permittivity and Born charges by perturbation theory in VASP, 3 runs (71 atoms): 4,799 to 7,288 s each on 32 vCPUs (AMD EPYC, Intel Xeon).", "r²SCAN+rVV10 forces on displaced atoms in VASP, 23 runs (71 atoms): 1,671 to 3,063 s each on 32 vCPUs (AMD EPYC, Intel Xeon).", "r²SCAN+rVV10 relaxation under constant forces in VASP, 9 runs (71 atoms): 2,061 to 4,739 s each on 32 vCPUs (AMD EPYC, Intel Xeon).", "r²SCAN+rVV10 levels on a fine mesh in VASP (71 atoms): 4,036 s on 32 vCPUs (AMD EPYC).", "PBEsol relaxation under constant forces in VASP, 9 runs (71 atoms): 903 to 1,455 s each on 32 vCPUs (AMD EPYC, Intel Xeon).", "PBEsol levels on a fine mesh in VASP, 3 runs (71 atoms): 1,892 to 3,038 s each on 32 vCPUs (AMD EPYC).", "LDA relaxation in VASP, 5 runs (71 atoms): 646 to 1,263 s each on 32 vCPUs (AMD EPYC, Intel Xeon).", "LDA forces on displaced atoms in VASP, 13 runs (71 atoms): 527 to 2,953 s each on 32 vCPUs (AMD EPYC, Intel Xeon).", "LDA permittivity and Born charges by perturbation theory in VASP (71 atoms): 5,754 s on 32 vCPUs (AMD EPYC).", "LDA relaxation under constant forces in VASP, 8 runs (71 atoms): 505 to 1,408 s each on 32 vCPUs (AMD EPYC, Intel Xeon).", "LDA levels on a fine mesh in VASP (71 atoms): 2,569 s on 32 vCPUs (AMD EPYC).", "HSE06 single point in VASP, 2 runs (71 atoms): 3,682 to 5,610 s each on 32 vCPUs (AMD EPYC).", "dielectric-dependent hybrid single point in VASP (71 atoms): 4,696 s on 32 vCPUs (AMD EPYC)."]}